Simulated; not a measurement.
{"formula": "CuIn2PSe2", "space_group": "I-4m2", "property": "vacancy", "of": {"defect": "P vacancy", "charge": 0}, "method": {"name": "r²SCAN+rVV10 supercell, relaxed in a fixed cell", "program": "dft", "known_error": "In 25 pure metals the vacancy's energy was 0.3 eV from the measured one on average and up to 1.1 eV off, and five vacancies other than O's in compounds with a gap were 0.2 to 1.1 eV too low; no alloy or metallic compound was checked, and of magnetic compounds only two oxides, whose O vacancies were 0.3 and 0.9 eV too high."}, "notes": ["It is in a supercell of 60 atoms that repeats every 10.9 Å.", "In the compound the chemical potential of P is at most its element's, and wherever it is lower, the vacancy costs less by as much.", "This functional tends to spread holes that may really be localised, with a distortion and a deep level, and no starting structure was made to localise a single one.", "Only the neutral defect was calculated, though in a crystal with a gap a charged one may cost less.", "The remaining notes are on the crystal's structure and ground state.", "r²SCAN+rVV10 puts Cu's and Ag's filled d levels too high, so such a compound's gap is typically 0.6 to 1.1 eV too narrow, and can close."], "caution": "Some of these results are doubtful; see the notes after them.", "structure": {"cell": {"a": 4.131, "c": 17.335}, "sites": [["Cu", "2a", 0, 0, 0], ["In", "4e", 0, 0, 0.3352], ["P", "2c", 0, 0.5, 0.25], ["Se", "4f", 0, 0.5, 0.5722]], "relaxed_in": "r²SCAN+rVV10", "starting_structure": "a calculated one, made by putting other elements into a structure from the Materials Project or the Crystallography Open Database and relaxing it with the learned potential PET-OMat"}, "values": {"formation_energy_with_its_atom_put_in_its_element_eV": 2.02, "the_same_with_no_atom_moved_eV": 2.81, "element_as": "black P (space group Cmce; measured enthalpies usually start from red P or else from white P, which lies higher)", "change_of_net_moment_muB": null}, "ground_state": {"method": "r²SCAN+rVV10", "program": "dft", "energy_above_hull_meV_per_atom": 12, "magnetic_order": "none"}, "notes_on_the_results": {"notes": ["In the unrelaxed cell, electrons or holes crowd the bands, for which our own rough estimate has taken 0.46 eV off. Without such corrections, relaxing gains 1.15 eV.", "Relaxing moves the nearest atoms: 4 In by 0.38 Å inwards on average. The distances that shorten by 0.4 Å or more, to under 3.6 Å, are 2 In–In from 4.13 to 3.03 Å.", "It has no moment in this cell, where both spins share an odd number of electrons equally, though a lone vacancy would have at least one unpaired. The crystal's gap in r²SCAN+rVV10 is 0.12 eV, and the vacancy leaves 1.0 holes in the valence band or near it. Its filled levels lie in the valence band or near it, so any electrons that it frees lie that low, which doesn't rule out a deep donor. Electrons or holes crowd the band of so small a cell, and an estimate of that, 0.13 eV, has been taken off the energy. Even so, the vacancy's energy can lie 0.5 eV from a lone one's.", "A learned potential (PET-OMat) gave DFT its first guess, and found no other low minimum by pushing the atoms around this vacancy. From the undistorted crystal, DFT reached the same energy."]}, "run_times": {"this_property": ["The learned potential PET-OMat, relaxations of a supercell with a vacancy (59 atoms, 1 defect position): 33 s on 16 vCPUs (Intel Xeon).", "r²SCAN+rVV10 relaxation in a fixed cell, 3 runs (8 k-points): from 24 s (60 atoms, 5 steps) to 1.9 min (59 atoms, 7 steps) on 16 vCPUs, summing to 3.4 min.", "r²SCAN+rVV10 single point, 6 runs (59 atoms): from 26 s (8 k-points, spin-polarised) to 2.1 min (30 k-points) on 16 vCPUs, summing to 7.8 min.", "r²SCAN+rVV10 single point, 2 runs (6 atoms): 10 s (80 k-points) and 40 s (300 k-points) on 4 vCPUs (Intel Xeon).", "Together these used 3.2 vCPU-hours.", "Its runs, timed or not, include those on the perfect crystal, but not any shared ones behind its element's energy."]}}